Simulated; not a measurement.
{"formula": "Cu3NbS4", "space_group": "P-43m", "property": "relaxed structure and ground state", "method": {"name": "r²SCAN", "program": "VASP 6.6.1", "in_general": "The crystal is relaxed with density functional theory in VASP, a plane-wave PAW code, using r²SCAN, a meta-GGA functional, with spin. DFT starts from a learned potential's guess (PET-MAD or PET-OMat) where that lies near the starting structure, and from the starting structure too where the guess goes far. A few collinear magnetic orders are tried wherever a moment survives, and the relaxation keeps the starting symmetry unless such an order lowers it. All this is at 0 K, for perfectly ordered crystals, without zero-point energy, spin–orbit coupling, a Hubbard U or long-range dispersion forces. VASP gives the energies, forces and stresses, and our own optimiser moves the atoms and the cell, with the stress corrected for the finite cutoff."}, "structure": {"cell": {"a": 5.481}, "sites": [["Cu", "3c", 0, 0.5, 0.5], ["Nb", "1b", 0.5, 0.5, 0.5], ["S", "4e", 0.2567, 0.2567, 0.2567]], "relaxed_in": "r²SCAN", "starting_structure": "a measured one from the Crystallography Open Database", "before_relaxation": {"space_group": "P-43m", "cell": {"a": 5.5}, "sites": [["Cu", "3c", 0, 0.5, 0.5], ["Nb", "1b", 0.5, 0.5, 0.5], ["S", "4e", 0.2574, 0.2574, 0.2574]]}}, "values": {"volume_Å3_per_atom": 20.58, "density_g_per_cm3": 4.15, "formation_energy_eV_per_atom": -0.721, "cohesive_energy_eV_per_atom": 4.45, "band_gap_eV": 1.83, "least_direct_gap_eV": 2.27, "magnetic_order": "none"}, "measured": ["Measured at 294 K: a = 5.500 Å (Kars et al., Acta Crystallographica E, 2005; COD 2206580). The relaxed volume is 1.0% smaller. In the measured cell, the relaxed fractional coordinates put every atom within 0.01 Å of its measured place."], "notes_on_the_results": {"notes": ["Relaxed Cu₃NbS₄: space group P-43m, 8 atoms in the primitive cell, 20.58 Å³ per atom, 4.15 g/cm³", "Neighbours: Cu has 4 S at 2.35 Å and 2 Nb at 2.74 Å [CuS₄ tetrahedron]. Nb has 4 S at 2.31 Å and 6 Cu at 2.74 Å [NbS₄ tetrahedron]. S has 1 Nb at 2.31 Å and 3 Cu at 2.35 Å. The shortest Cu–Cu distance is 3.88 Å.", "Formation energy: −0.721 eV per atom, from fcc Cu (space group Fm-3m), bcc Nb (space group Im-3m) and orthorhombic S₈ (space group Fddd).", "Magnetism: no moments survive from a start with parallel spins.", "Band gap (r²SCAN): 1.83 eV, indirect, from R to X. The least direct gap is 2.27 eV, at a point near k = (0.5, 0.5, 0.3). Here k is in the reciprocal axes of the conventional cell."]}, "run_times": {"this_calculation": ["VASP, r²SCAN single point, 2 runs (8 atoms): 64 s (32 k-points, spin-polarised, light settings) and 90 s (128 k-points) on 4 vCPUs (AMD EPYC).", "The learned potential PET-OMat, finite-difference Hessian to precondition DFT's relaxation (8 atoms): 9 s on 4 vCPUs (AMD EPYC).", "VASP, r²SCAN relaxation (8 atoms, 32 k-points, 3 steps): 2.8 min on 4 vCPUs (AMD EPYC).", "VASP, r²SCAN single point with band energies (8 atoms, 54 k-points, bands at 71 k-points): 3.4 min on 4 vCPUs (AMD EPYC).", "Together these used 36 vCPU-minutes."]}}